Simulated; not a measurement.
{"formula": "Ba2B4Se13", "space_group": "P2_1/c", "property": "point defect", "of": {"defect": "Cl on Se's site", "site": ["Se", "4e", 0.4552, 0.2255, 0.9426]}, "method": {"name": "HSE06 supercell at one k-point, with the atoms held where r²SCAN left them after a search in PBEsol, and corrected for its size", "program": "VASP 6.6.1, with our DFT code for the band gap and the permittivities, and pydefect 0.10.1 for the correction"}, "notes": ["Charges from +1 to −1 were calculated, in a supercell of 76 atoms whose images lie 11.8 Å apart. There, at one mean-value k-point, away from Γ, VASP relaxed 13 defect structures with PBEsol, and then, with r²SCAN, the best at each charge that the defect held. A relaxation stops, often at its first step in the second functional, once it is predicted to gain under 4 meV more in the first or 8 meV in the second, and that gain is counted. One that runs out of steps may have up to 50 meV left. The size correction (after Kumagai and Oba) uses a static permittivity of 8.4 to 11.1 by axis. Of three sites it is on the one that is lowest at a charge of +1, by 0.42 and 0.52 eV in PBEsol. Its other charges were started only there, and on another site its levels may differ. Of the 13 sites that Se has, only three were calculated.", "Only the nearest neighbours are listed, so longer bonds may be left out.", "The remaining notes are on the crystal's structure and ground state.", "The gap in r²SCAN is typically 20 to 30% too narrow, by our tests."], "caution": "Some of these results are doubtful; see the notes after them.", "structure": {"cell": {"a": 12.89, "b": 11.791, "c": 13.103, "beta": 103.54}, "sites": [["Ba", "4e", 0.1028, 0.1008, 0.2197], ["Ba", "4e", 0.3624, 0.5909, 0.1081], ["B", "4e", 0.0299, 0.726, 0.0876], ["B", "4e", 0.2167, 0.2204, 0.52], ["B", "4e", 0.2368, 0.7314, 0.2948], ["B", "4e", 0.4842, 0.7269, 0.3993], ["Se", "4e", 0.0395, 0.1501, 0.8381], ["Se", "4e", 0.0864, 0.1153, 0.4878], ["Se", "4e", 0.1026, 0.6823, 0.4905], ["Se", "4e", 0.1323, 0.6254, 0.1951], ["Se", "4e", 0.1655, 0.6734, 0.8915], ["Se", "4e", 0.1849, 0.1131, 0.9844], ["Se", "4e", 0.2821, 0.2061, 0.6777], ["Se", "4e", 0.2976, 0.6422, 0.7144], ["Se", "4e", 0.3107, 0.1433, 0.433], ["Se", "4e", 0.3543, 0.621, 0.3706], ["Se", "4e", 0.419, 0.1545, 0.1857], ["Se", "4e", 0.4415, 0.6087, 0.8637], ["Se", "4e", 0.4552, 0.2255, 0.9426]], "relaxed_in": "r²SCAN", "starting_structure": "a measured one from the Crystallography Open Database"}, "values": {"host_band_gap_eV": 2.25, "stable_charges": [1, 0, -1], "transition_levels": [{"charges": "+1/0", "above_valence_band_eV": 0.82, "below_conduction_band_eV": 1.43}, {"charges": "0/-1", "above_valence_band_eV": 0.92, "below_conduction_band_eV": 1.33}]}, "ground_state": {"method": "r²SCAN", "program": "our DFT code", "energy_above_hull_meV_per_atom": 0, "magnetic_order": "none"}, "notes_on_the_results": {"notes": ["VASP then ran HSE06 on three of the defect's structures and on the perfect cell, with the atoms held. Those are the states that were stable in r²SCAN or might become so, and the hybrid hasn't tested any other charge. The valence-band top is the perfect cell's highest level, moved by r²SCAN's step from its k-point to the true top, and the gap of 2.2 eV is HSE06's by our DFT code.", "As the Fermi level rises through the gap, the defect's charge goes from +1 to 0, then −1. (+1/0) lies 0.82 eV above the valence-band top and 1.43 eV below the conduction-band bottom. (0/−1) lies 0.92 eV above the valence-band top and 1.33 eV below the conduction-band bottom.", "Counting from the valence-band top, the study from r²SCAN's energies, in the same gap, has (+1/0) at 0.74 eV; (0/−1) at 0.88 eV.", "At a charge of +1, it has 1 B at 1.88 Å, where Se had 1 B at 2.04 Å and 1 Se at 2.40 Å (of which 1 Se is now 3.47 Å away), and one Se atom has moved 1.1 Å away from the defect's site. At a charge of 0, with one unpaired electron and 85% of the atoms' spin on two Se, it has 1 B at 1.86 Å, where Se had 1 B at 2.04 Å and 1 Se at 2.40 Å (of which 1 Se is now 3.34 Å away), and lies 0.3 Å off the site. At a charge of −1, it has 1 B at 1.86 Å, where Se had 1 B at 2.04 Å and 1 Se at 2.40 Å (of which 1 Se is now 3.38 Å away), and lies 0.7 Å off the site.", "The charge 0 is stable by only 0.05 eV, which is within this method's error, so it may not be stable at all."], "on_the_method": {"known_error": "Twenty donors' levels were 0.13 eV from measured ones on average, but the eight deeper than 0.1 eV were 0.3 off and the worst 1.2."}}, "run_times": {"this_property": ["Our DFT code, r²SCAN single point (76 atoms, 6 k-points): 21 s on 16 vCPUs (AMD EPYC).", "Our DFT code, HSE06 single point with band energies (76 atoms, 2 k-points, bands at 1 k-point): 45 min on 32 vCPUs (AMD EPYC).", "Our DFT code, r²SCAN single point with band energies (76 atoms, 12 k-points, bands at 4 k-points): 39 s on 16 vCPUs (AMD EPYC).", "Our DFT code, r²SCAN DFPT Γ-point phonons, permittivity and Born charges with their ground state (76 atoms, 8 k-points, further k-points of its own for the field's response): 32 min on 16 vCPUs (AMD EPYC).", "pydefect, finite-size charge corrections, 14 runs: 2 s each on 4 vCPUs, summing to 28 s.", "Its runs, timed or not, include those on the perfect crystal, and the semilocal search for the defect's structures."]}}